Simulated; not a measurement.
{"formula": "Fe3Pd4Cu", "space_group": "I4/mmm", "property": "plasma frequency and Fermi velocity", "method": {"name": "r²SCAN", "program": "The DFT code and BoltzTraP2 26.3.1", "known_error": "In our tests on 28 metals, its plasma frequencies missed the measured ones by 13% in the median and were mostly too high, most of all in the magnets Fe and FeSn, at 1.7 and 2.6 times the measured."}, "notes": ["BoltzTraP2 interpolated the bands from 1183 irreducible k-points. The sums over the Fermi surface are at 300 K, without spin–orbit coupling. The plasma frequency is Drude's, unscreened. All electrons are taken to have one mean free path λ, which isn't calculated. Correlations that make electrons heavier are left out.", "These are the figures of the magnetic order that is given, and can change much with that order.", "The remaining notes are on the crystal's structure and ground state.", "r²SCAN puts the magnetic metals Cr, Fe and Co too low in energy beside many of their compounds, so one that has been made can seem unstable, most of all where that element is among its competing phases.", "r²SCAN can give a metal moments that are too large, or that the real one lacks, and can choose the wrong order."], "values": {"plasma_frequency_eV": 5.64, "rms_fermi_velocity_1e5_m_per_s": 5.25, "resistivity_times_mean_free_path_1e-16_ohm_m2": 11.8, "lowest_plasma_frequency_eV": 5.51, "highest_plasma_frequency_eV": 5.89, "resistivity_times_mean_free_path_along_best_axis_1e-16_ohm_m2": 11.7, "resistivity_times_mean_free_path_along_worst_axis_1e-16_ohm_m2": 11.9, "spin_polarisation_of_current_percent": 69}, "structure": {"cell": {"a": 3.881, "c": 14.474}, "sites": [["Fe", "2a", 0, 0, 0], ["Fe", "4e", 0, 0, 0.2519], ["Pd", "8g", 0, 0.5, 0.123], ["Cu", "2b", 0, 0, 0.5]], "relaxed_in": "r²SCAN", "starting_structure": "a calculated one from the Alexandria database"}, "ground_state": {"method": "r²SCAN", "program": "dft", "energy_above_hull_meV_per_atom": 18, "magnetic_order": "ferromagnetic"}, "notes_on_the_results": {"notes": ["The plasma frequency is 5.51 eV in the ab plane and 5.89 along c, with a root mean square of 5.64.", "The resistivity times λ is 11.7 × 10⁻¹⁶ Ω m² in the ab plane and 11.9 along c, with a harmonic mean of 11.8.", "The mean plasma frequency is 5.18 eV for the majority spin and 2.22 eV for the minority spin, which add in squares. In these sums the two spins have 0.11 and 0.49 states per eV and atom, with root-mean-square velocities of 11.1 and 2.30 × 10⁵ m/s. With one relaxation time, the current's spin polarisation is 69%, in favour of the majority spin."]}, "run_times": {"this_property": ["r²SCAN single point with band energies, 10 runs (8 atoms, 800 k-points, spin-polarised): from 12 s (bands at 87 k-points) to 85 s (bands at 263 k-points) on 16 vCPUs, summing to 4.5 min.", "BoltzTraP2, band interpolation and Boltzmann transport, 4 runs (8 atoms): from 36 s (14 bands, 180 irreducible k-points) to 42 s (15 bands, 1,183 irreducible k-points) on 4 vCPUs (Intel Xeon), summing to 2.6 min.", "Together these used 82 vCPU-minutes."]}}